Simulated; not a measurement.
{"formula": "Sr2RhZrO6", "space_group": "C2/m", "property": "relaxed structure and formation energy", "method": {"name": "r²SCAN", "program": "dft", "known_error": "On oxides and halides in our tests, it missed measured formation enthalpies by 0.07 eV per atom and volumes by 1% on average."}, "notes": ["A learned potential took the relaxation's first steps, and DFT finished it. No distortion of lower symmetry was looked for, except any that an order of spins or orbitals brings, so the crystal may be unstable against one.", "The hull is built from a list of measured and predicted phases of these elements, in the same method. Most of those were relaxed by a learned potential and then loosely by DFT, which in a few left the potential's cell as it was.", "In our tests the cohesive energies of 22 transition metals missed by 0.4 eV per atom on average, and a compound carries its elements' errors in proportion.", "The states at the Fermi level are averaged over about 0.1 eV.", "A label such as O1 counts that element's sites, in the structure's order.", "Without a U, r²SCAN can turn an insulating oxide or halide with moments into a metal.", "The calculation leaves out spin–orbit coupling, which is strong on Rh, and can change or remove the moments, and with them the order and any gap.", "r²SCAN can give a metal moments that are too large, or that the real one lacks, and can choose the wrong order."], "caution": "Some of these results are doubtful; see the notes after them.", "values": {"formation_energy_eV_per_atom": -2.73, "energy_above_hull_meV_per_atom": 0, "cohesive_energy_eV_per_atom": 5.91, "band_gap_eV": 0.0, "states_at_fermi_level_per_eV_per_atom": 0.38, "unenhanced_sommerfeld_coefficient_mJ_per_K2_per_mol_of_atoms": 0.89, "density_g_per_cm3": 5.98, "volume_Å3_per_atom": 12.93, "magnetic_order": "ferromagnetic", "kind_of_order_is_decided_in_this_method": true, "net_moment_μB_per_formula_unit": 1.0, "dimensions_of_bonding": 3, "is_polar": false, "nearest_neighbours_Å": {"Rh–O": 1.98, "Zr–O": 2.07, "Sr–O": 2.56}, "neighbours": {"Sr": "12 O at 2.56 to 3.15 Å [SrO₁₂ cuboctahedron]", "Rh": "6 O at 1.98 Å [RhO₆ octahedron]", "Zr": "6 O at 2.07 Å [ZrO₆ octahedron]", "O1": "1 Rh at 1.98 Å, 1 Zr at 2.07 Å (Rh–O–Zr 162°) and 4 Sr (1 at 2.56, 2 at 2.85 and 1 at 3.15 Å)", "O2": "1 Rh at 1.98 Å, 1 Zr at 2.07 Å (Rh–O–Zr 167°) and 4 Sr (2 at 2.66 to 2.67 and 2 at 3.00 to 3.03 Å)"}, "shortest_distances_of_other_pairs_Å": {"Sr–Rh": 3.46, "Sr–Zr": 3.47, "Sr–Sr": 3.98, "Rh–Zr": 4.0}, "lowest_mixture_of_other_formulas": [{"formula": "SrRhO3", "space_group": "Cmcm", "share_of_atoms": 0.5, "formation_energy_eV_per_atom": -1.853, "structure_is_by_analogy": true}, {"formula": "SrZrO3", "space_group": "Pnma", "share_of_atoms": 0.5, "formation_energy_eV_per_atom": -3.592, "structure_is_from": "the Materials Project"}], "energy_above_that_mixture_meV_per_atom": -7}, "structure": {"cell": {"a": 9.81, "b": 5.664, "c": 5.714, "beta": 125.44}, "sites": [["Sr", "4i", 0.2512, 0, 0.7551], ["Rh", "2a", 0, 0, 0], ["Zr", "2d", 0, 0.5, 0.5], ["O", "4i", 0.2443, 0, 0.3002], ["O", "8j", 0.0294, 0.2451, 0.7848]], "relaxed_in": "r²SCAN", "before_relaxation": {"source": "a guess, made by putting other elements into another crystal's structure, and relaxing or resizing it with learned potentials", "space_group": "P-1", "cell": {"a": 5.657, "b": 5.664, "c": 5.67, "alpha": 60.3, "beta": 60.5, "gamma": 60.27}, "sites": [["Sr", "2i", 0.2516, 0.2501, 0.2459], ["Rh", "1a", 0, 0, 0], ["Zr", "1h", 0.5, 0.5, 0.5], ["O", "2i", 0.1907, 0.7548, 0.2983], ["O", "2i", 0.2597, 0.7164, 0.7949], ["O", "2i", 0.2843, 0.2048, 0.773]]}}, "notes_on_the_results": {"notes": ["The crystal's relaxation began in space group P-1 with 10 atoms in the primitive cell, and ended within 0.03 Å of the higher symmetry of space group C2/m.", "The formation energy is relative to fcc Sr (ferromagnetic in r²SCAN, unlike the real metal; the moments lower it by about 8 meV per atom), fcc Rh, ω-Zr (lower in r²SCAN than its usual form) and O₂ molecules.", "Another structure of this formula, one built by analogy with a form of Sr₂ZrVO₆, in space group P-1, is level with the crystal, and has nearly the same volume."]}, "run_times": {"relaxation_and_ground_state": ["The learned potential PET-MAD, first guess at the structure, which DFT may not use (10 atoms): 15 s on 4 vCPUs (AMD EPYC).", "r²SCAN single point, 2 runs (10 atoms): 8 s (6×6×6 k-mesh, light settings) and 16 s (4×4×4 k-mesh, spin-polarised) on 4 vCPUs (AMD EPYC).", "r²SCAN single point, 13 runs (spin-polarised, light settings): from 8 s (10 atoms, 6×6×6 k-mesh) to 40 s (40 atoms, 70 k-points) on 16 vCPUs, summing to 5.1 min.", "r²SCAN relaxation, 9 runs: from 76 s (10 atoms, 7×7×7 k-mesh, 14 steps) to 18 min (40 atoms, 200 k-points, spin-polarised, 4 steps) on 16 vCPUs, summing to 52 min.", "r²SCAN single point with band energies, 2 runs (10 atoms, 800 k-points, spin-polarised): 55 s (bands at 868 k-points) and 69 s (bands at 21 k-points) on 16 vCPUs.", "Together these used 16 vCPU-hours."]}}